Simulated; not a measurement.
{"formula": "Ag2Ni(BO3)2", "space_group": "C2/m", "property": "electric field gradients and quadrupole couplings", "method": {"name": "r²SCAN+U (U = 2.4 eV on Ni)", "program": "our DFT code", "known_error": "In our tests on 74 crystals, none a known magnet or with a U, 83 quadrupole couplings lay typically 10% from the measured ones, but small ones can be far off, and in four salts with nearly degenerate d orbitals Fe's Mössbauer splittings were mostly 1.6 to 3 times too large."}, "notes": ["The gradients are for atoms at rest. Vzz is the tensor's principal value of largest size. A coupling is the size of eQVzz/h, for the isotope's tabulated quadrupole moment Q (Stone, IAEA, INDC(NDS)-0833, 2021). A site's number counts its element's sites in the structure's order.", "The gradient at Ni is less sure than the known error says. In our repeats of gradients over 0.3 × 10²¹ V/m² that passed our other checks, our DFT code's and VASP's sizes differed by over a quarter at 17 of 48 sites of Ni and 12 of 44 of Ir, against 4% of all others.", "The gradients are those of the magnetic state, whose order, uneven filling of the orbitals or slight distortion can give a site a gradient or an asymmetry that the structure's symmetry forbids. Where it makes a site's atoms differ, the largest is given. An NQR line leaves out the hyperfine field of that order, which would split it.", "The remaining notes are on the crystal's structure and ground state.", "In our tests on oxides of divalent Mn or Ni, the gap in r²SCAN with a U was mostly too narrow, by up to 1.8 eV.", "r²SCAN+U can choose the wrong magnetic order, or give one to a crystal that really has none."], "caution": "Some of these results are doubtful; see the notes after them.", "values": {"sites": {"Ag": {"Vzz_1e21_V_per_m2": -5.84, "asymmetry": 0.09}, "Ni": {"Vzz_1e21_V_per_m2": 0.99, "asymmetry": 0.91, "isotope": "61Ni", "quadrupole_coupling_size_MHz": 3.89, "highest_NQR_line_MHz": 2.2}, "B": {"Vzz_1e21_V_per_m2": 2.64, "asymmetry": 0.08, "Vzz_axis": "at 89° to its shortest bond (to O)", "isotope": "11B", "quadrupole_coupling_size_MHz": 2.59, "highest_NQR_line_MHz": 1.3}, "O1": {"Vzz_1e21_V_per_m2": -4.71, "asymmetry": 0.12, "isotope": "17O", "quadrupole_coupling_size_MHz": 2.92, "highest_NQR_line_MHz": 0.873}, "O2": {"Vzz_1e21_V_per_m2": -4.37, "asymmetry": 0.77, "isotope": "17O", "quadrupole_coupling_size_MHz": 2.71, "highest_NQR_line_MHz": 0.744}}}, "structure": {"cell": {"a": 8.589, "b": 5.08, "c": 6.161, "beta": 119.29}, "sites": [["Ag", "4i", 0.2089, 0, 0.6752], ["Ni", "2a", 0, 0, 0], ["B", "4i", 0.4414, 0, 0.2281], ["O", "4i", 0.2686, 0, 0.1645], ["O", "8j", 0.0348, 0.2693, 0.2668]], "relaxed_in": "r²SCAN+U (U = 2.4 eV on Ni)", "starting_structure": "a calculated one from the Open Quantum Materials Database"}, "ground_state": {"method": "r²SCAN+U", "program": "our DFT code", "energy_above_hull_meV_per_atom": 143, "magnetic_order": "antiferromagnetic"}, "notes_on_the_results": {"notes": ["By Löwdin's projections, B's p orbital along the axis of Vzz holds 0.57 electrons, and the two across it 0.65 each on average. These counts move charge from anions to cations, so they compare only between sites with like neighbours, and to about 0.03 electron. In our tests an imbalance of under 0.2 electron followed the gradient poorly.", "Where the asymmetry is near 1, Vzz's sign and axis say little.", "The remaining notes are on the crystal's structure and ground state.", "The electrons with a U may settle in several states, and this is the lowest that a search found in this cell."]}, "run_times": {"this_property": ["Our DFT code, r²SCAN+U single point with electric field gradients (22 atoms, 180 k-points, spin-polarised): 40 s on 16 vCPUs (AMD EPYC).", "Our DFT code, r²SCAN+U single point (22 atoms, 180 k-points, spin-polarised): 24 s on 16 vCPUs (AMD EPYC).", "Together these used 17 vCPU-minutes."]}}